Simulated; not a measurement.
{"formula": "GaUI6", "space_group": "C2/m", "property": "electric field gradients and quadrupole couplings", "method": {"name": "r²SCAN+rVV10", "program": "dft", "known_error": "In our tests on 74 crystals, none a known magnet or with a U, 83 quadrupole couplings lay typically 10% from the measured ones, but small ones can be far off, and in four salts with nearly degenerate d orbitals Fe's Mössbauer splittings were mostly 1.6 to 3 times too large."}, "notes": ["The gradients are for atoms at rest. Vzz is the tensor's principal value of largest size. A coupling is the size of eQVzz/h, for the isotope's tabulated quadrupole moment Q (Stone, IAEA, INDC(NDS)-0833, 2021). A site's number counts its element's sites in the structure's order.", "Spin–orbit coupling is left out, which can move the gradients at and beside U and I. In our tests it moved some heavy elements' by next to nothing, and Bi's in Bi₂Se₃ by over half.", "The gradients are those of the magnetic state, whose order, uneven filling of the orbitals or slight distortion can give a site a gradient or an asymmetry that the structure's symmetry forbids. Where it makes a site's atoms differ, the largest is given. An NQR line leaves out the hyperfine field of that order, which would split it.", "The remaining notes are on the crystal's structure and ground state.", "A partly filled 5f shell has several states in r²SCAN, and a calculation can end in one that is up to 0.1 eV per atom above the lowest, with another gap and another ranking of the magnetic orders.", "The ground state's moments on uranium are the spins alone, without the orbital moments that spin–orbit coupling brings. The real moments on uranium, and their order, may be quite different, or they may vanish.", "r²SCAN puts the filled 5f levels of uranium too high and the empty ones too low, so the real gap may be much wider than r²SCAN's, as it was by 1.5 to 2 eV in our tests of three dioxides.", "r²SCAN+rVV10 can choose the wrong magnetic order, or give one to a crystal that really has none."], "caution": "Some of these results are doubtful; see the notes after them.", "structure": {"cell": {"a": 7.44, "b": 12.468, "c": 7.414, "beta": 107.44}, "sites": [["Ga", "2a", 0, 0, 0], ["U", "2d", 0, 0.5, 0.5], ["I", "4i", 0.2507, 0, 0.7417], ["I", "8j", 0.2449, 0.3381, 0.7513]], "relaxed_in": "r²SCAN+rVV10", "starting_structure": "a calculated one from the Alexandria database"}, "values": {"sites": {"Ga": {"Vzz_1e21_V_per_m2": 2.98, "asymmetry": 0.18, "isotope": "69Ga", "quadrupole_coupling_size_MHz": 12.3, "highest_NQR_line_MHz": 6.19}, "U": {"Vzz_1e21_V_per_m2": null}, "I1": {"Vzz_1e21_V_per_m2": 33.8, "asymmetry": 0.06, "Vzz_axis": "along its bonds to Ga and U", "isotope": "127I", "quadrupole_coupling_size_MHz": 562, "highest_NQR_line_MHz": 169}, "I2": {"Vzz_1e21_V_per_m2": 22.0, "asymmetry": 0.9, "Vzz_axis": "at 65° to its shortest bond (to U)", "isotope": "127I", "quadrupole_coupling_size_MHz": 366, "highest_NQR_line_MHz": 98.2}}}, "ground_state": {"method": "r²SCAN+rVV10", "program": "dft", "energy_above_hull_meV_per_atom": 132, "magnetic_order": "antiferromagnetic"}, "notes_on_the_results": {"notes": ["In 10²¹ V/m², Vzz comes out as −13.0 (asymmetry 0.96) at U. That isn't given as a value, since the f shell may be partly filled, and this calculation can't be relied on for which of its orbitals are filled.", "By Löwdin's projections, I1's p orbital along the axis of Vzz holds 1.51 electrons, and the two across it 1.81 each on average; I2's p orbital along the axis of Vzz holds 1.59 electrons, and the two across it 1.75 each on average. These counts move charge from anions to cations, so they compare only between sites with like neighbours, and to about 0.03 electron. In our tests such counts followed large changes of a gradient, but not always those of about 10%.", "Where the asymmetry is near 1, Vzz's sign and axis say little."]}, "run_times": {"this_property": ["r²SCAN+rVV10 single point with electric field gradients (16 atoms, 90 k-points, spin-polarised): 3.6 min on 16 vCPUs (Intel Xeon).", "r²SCAN+rVV10 single point (16 atoms, 90 k-points, spin-polarised): 4.8 min on 16 vCPUs (Intel Xeon).", "Together these used 2.2 vCPU-hours."]}}